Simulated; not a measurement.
{"formula": "TiRuSi", "space_group": "Pnma", "property": "electric field gradients and quadrupole couplings", "method": {"name": "r²SCAN", "program": "dft", "known_error": "In our tests on 74 crystals, 83 quadrupole couplings of various elements lay typically 10% from the measured ones, and within 25% four times in five, though small ones can be far off."}, "notes": ["The gradients are for atoms at rest. Vzz is the tensor's principal value of largest size. A coupling is the size of eQVzz/h, for the isotope's tabulated quadrupole moment Q (Stone, IAEA, INDC(NDS)-0833, 2021).", "The remaining notes are on the crystal's structure and ground state.", "The crystal lies 55 meV per atom above another structure of this formula, a measured one (COD 1523929) in space group Ima2.", "A real form can lie above another if it is made at high pressure or temperature. DFT can also misrank two forms, as r²SCAN puts rutile above anatase, and hcp Co above bcc."], "caution": "Some of these results are doubtful; see the notes after them.", "structure": {"cell": {"a": 6.122, "b": 3.973, "c": 7.114}, "sites": [["Ti", "4c", 0.0086, 0.25, 0.1922], ["Ru", "4c", 0.163, 0.25, 0.5559], ["Si", "4c", 0.2775, 0.25, 0.8796]], "relaxed_in": "r²SCAN", "starting_structure": "a calculated one from the Materials Project"}, "values": {"sites": {"Ti": {"Vzz_1e21_V_per_m2": -2.27, "asymmetry": 0.43, "Vzz_axis": "towards a neighbouring Ru", "isotope": "49Ti", "quadrupole_coupling_size_MHz": 13.6, "highest_NQR_line_MHz": 2.85}, "Ru": {"Vzz_1e21_V_per_m2": 3.24, "asymmetry": 0.88, "isotope": "101Ru", "quadrupole_coupling_size_MHz": 36.0, "highest_NQR_line_MHz": 9.73}, "Si": {"Vzz_1e21_V_per_m2": 2.45, "asymmetry": 0.21}}}, "ground_state": {"method": "r²SCAN", "program": "dft", "energy_above_hull_meV_per_atom": 55, "magnetic_order": "none"}, "notes_on_the_results": {"notes": ["At Ru and Si, a coarser mesh of k-points may change the gradient by up to a quarter, or by 0.04 × 10²¹ V/m² where it is small.", "Where the asymmetry is near 1, Vzz's sign and axis say little."]}, "run_times": {"this_property": ["r²SCAN single point with electric field gradients, 2 runs (12 atoms): 6 s (540 k-points) and 12 s (1,120 k-points) on 16 vCPUs (AMD EPYC)."]}}